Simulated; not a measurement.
{"series": "Knocking atoms off bare TiN(100), then modified (added F: 6 in the cell, or 8.4 per nm²), along the normal", "what_changes": "the kicked atoms", "about": "These values are gathered from the members' own records, and the series may have further members that aren't given here. A pair of members is compared in the methods that have both. The methods disagree on it if two put it in opposite orders, each by more than any stated margin, and it's otherwise too close to tell if one is within that margin. Signs are counted likewise. A percentage is null where the mean size is within the margin. Agreement between methods doesn't show that they're right.", "quantities": [{"quantity": "the least kick that takes it off, in eV", "methods_and_checks": ["Molecular dynamics in r²SCAN in VASP, on few k-points, with each threshold found to within 3%. Where surfaces are compared, each has one site, chosen for its few bonds to the host, and beside a foreign atom if any is. It needn't be the easiest site. A group's atoms all get the same velocity, and the threshold for a recoil of just one of them could be quite different. A sample was searched again in other functionals. Three thresholds in r²SCAN were checked against electron-beam damage. A threshold's largest part is the energy to free an atom, which was checked by 24 elements' cohesive energies, without zero-point or spin–orbit terms. In r²SCAN those are a mean of 0.36 eV (6%) off, and the differences between elements 0.51 eV (25%), of which 94% have the right sign. The three thresholds meet the marks that were set beforehand, and those differences miss theirs, of 20%. Neither check has a surface of this sort, so it's unchecked."], "members": [{"member": "F from atom 53, with 1 bond to Ti", "r²SCAN": 6.32}, {"member": "TiF from atom 40, with 5 bonds to N", "note": "After a weaker kick it comes back while moving fast sideways, and might then bounce off.", "r²SCAN": 10.5}]}, {"quantity": "the frozen removal energy, in eV", "methods_and_checks": ["In VASP, on few k-points. The energy to take the kicked atoms far away with every atom frozen, theirs and the slab's, as single points on the r²SCAN structure. The slab and the free atoms are each neutral, and each the lowest that a few starting spins led to. The other methods start from r²SCAN's electronic states, and only rVV10 has long-range dispersion. Nothing relaxes, so it's more than a desorption energy. It can't be measured."], "members": [{"member": "F from atom 53, with 1 bond to Ti", "r²SCAN": 5.78, "r²SCAN+rVV10": 5.86, "PBEsol": 6.04, "RPBE": 5.44}, {"member": "TiF from atom 40, with 5 bonds to N", "r²SCAN": 8.25, "r²SCAN+rVV10": 8.63, "PBEsol": 9.14, "RPBE": 7.37}], "agreement": {"margin": 0.1, "all methods": {"on_each_member's_sign": {"agree": 2, "disagree": 0}, "on_each_pair's_order": {"agree": 1, "disagree": 0}}, "r²SCAN+rVV10 against r²SCAN": {"on_each_member's_sign": {"agree": 2, "disagree": 0}, "on_each_pair's_order": {"agree": 1, "disagree": 0}, "mean_difference": 0.23, "mean_absolute_difference_as_percent_of_the_mean_size": 3.3, "mean_absolute_difference_in_changes_between_members_as_percent_of_their_mean_size": 12.1}, "PBEsol against r²SCAN": {"on_each_member's_sign": {"agree": 2, "disagree": 0}, "on_each_pair's_order": {"agree": 1, "disagree": 0}, "mean_difference": 0.575, "mean_absolute_difference_as_percent_of_the_mean_size": 8.2, "mean_absolute_difference_in_changes_between_members_as_percent_of_their_mean_size": 25.5}, "RPBE against r²SCAN": {"on_each_member's_sign": {"agree": 2, "disagree": 0}, "on_each_pair's_order": {"agree": 1, "disagree": 0}, "mean_difference": -0.61, "mean_absolute_difference_as_percent_of_the_mean_size": 8.7, "mean_absolute_difference_in_changes_between_members_as_percent_of_their_mean_size": 21.9}}}]}